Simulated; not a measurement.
{"formula": "Ba2Au3ZnSn4", "space_group": "P-4m2", "property": "Mössbauer parameters", "of": {"nucleus": "119Sn"}, "method": {"name": "r²SCAN", "program": "dft", "known_error": "In our tests its isomer shifts missed 27 measured ones by 0.12 mm/s on average, and its splittings were typically a quarter off, and too large for tin(II)."}, "notes": ["The parameters are for atoms at rest. Velocities are for the γ ray of 23.87 keV. The splitting has the sign of eQVzz, for the excited level's tabulated quadrupole moment Q of −132 mb (Stone, IAEA, INDC(NDS)-0833, 2021). A site's number counts its element's sites in the structure's order.", "The isomer shift is against CaSnO₃ or SnO₂, from the density at the nucleus by a straight line that is fitted to the measured shifts of 27 sites. How well it ranks similar crystals hasn't been tested.", "Spin–orbit coupling is left out, which can move the gradients at and beside Au and Sn. In our tests it moved some heavy elements' by next to nothing, and Bi's in Bi₂Se₃ by over half."], "values": {"sites": {"Sn1": {"isomer_shift_mm_per_s": 2.23, "quadrupole_splitting_mm_per_s": 1.16, "Vzz_1e21_V_per_m2": -14.0, "asymmetry": 0, "Vzz_axis": "along c"}, "Sn2": {"isomer_shift_mm_per_s": 2.23, "quadrupole_splitting_mm_per_s": 1.02, "Vzz_1e21_V_per_m2": -12.3, "asymmetry": 0, "Vzz_axis": "along c"}, "Sn3": {"isomer_shift_mm_per_s": 1.94, "quadrupole_splitting_mm_per_s": 0.26, "Vzz_1e21_V_per_m2": -2.92, "asymmetry": 0.58, "Vzz_axis": "at right angles to c"}}, "mean_isomer_shift_mm_per_s": 2.09}, "structure": {"cell": {"a": 4.785, "c": 11.397}, "sites": [["Ba", "2g", 0, 0.5, 0.2428], ["Au", "1a", 0, 0, 0], ["Au", "2g", 0, 0.5, 0.6323], ["Zn", "1b", 0.5, 0.5, 0], ["Sn", "1c", 0.5, 0.5, 0.5], ["Sn", "1d", 0, 0, 0.5], ["Sn", "2g", 0, 0.5, 0.8736]], "relaxed_in": "r²SCAN", "starting_structure": "a calculated one from the Alexandria database"}, "ground_state": {"method": "r²SCAN", "program": "dft", "energy_above_hull_meV_per_atom": 0, "magnetic_order": "none"}, "notes_on_the_results": {"notes": ["At Sn3, a coarser mesh of k-points changes the quadrupole splitting by 0.04 mm/s.", "By Löwdin's projections, Sn1's valence shell holds 1.55 s and 2.75 p electrons, of which the p orbital along the axis of Vzz holds 1.06 electrons, and the two across it 0.85 each on average; Sn2's valence shell holds 1.56 s and 2.75 p electrons, of which the p orbital along the axis of Vzz holds 1.04 electrons, and the two across it 0.85 each on average; Sn3's valence shell holds 1.52 s and 3.21 p electrons, of which the p orbital along the axis of Vzz holds 1.13 electrons, and the two across it 1.04 each on average. These counts move charge from anions to cations, so they compare only between sites with like neighbours, and to about 0.03 electron. In our tests such counts followed large changes of a gradient, but not always those of about 10%. In a few test crystals an s electron was worth about +3.6 mm/s of shift, and a p electron −0.4."]}, "run_times": {"this_property": ["r²SCAN single point with electric field gradients, 2 runs (10 atoms): 20 s (726 k-points) and 31 s (1,440 k-points) on 16 vCPUs (AMD EPYC).", "r²SCAN single point (10 atoms, 300 k-points): 34 s on 4 vCPUs (AMD EPYC).", "Together these used 16 vCPU-minutes."]}}